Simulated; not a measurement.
{"formula": "C12H16Cd5Cl2N28O2", "space_group": "P-1", "property": "electric field gradients and quadrupole couplings", "method": {"name": "r²SCAN+rVV10", "program": "dft", "known_error": "In our tests on 74 crystals, 83 quadrupole couplings of various elements lay typically 10% from the measured ones, and within 25% four times in five, though small ones can be far off."}, "notes": ["The gradients are for atoms at rest. Vzz is the tensor's principal value of largest size. A coupling is the size of eQVzz/h, for the isotope's tabulated quadrupole moment Q (Stone, IAEA, INDC(NDS)-0833, 2021). A site's number counts its element's sites in the structure's order.", "Our tests had no ²H, and no ¹⁴N in a molecule. Where water or a CH₃, NH₃ or NH₄ group turns, a measured coupling is an average, and can be far smaller.", "The remaining notes are on the crystal's structure and ground state.", "r²SCAN makes azides too stable beside N₂. So an azide can seem stable though the real one would release energy by giving off N₂.", "The gap in r²SCAN+rVV10 is typically 20 to 30% too narrow, by our tests."], "caution": "Some of these results are doubtful; see the notes after them.", "structure": {"cell": {"a": 7.902, "b": 8.332, "c": 13.236, "alpha": 93.73, "beta": 107.55, "gamma": 108.66}, "sites": [["Cd", "1a", 0, 0, 0], ["Cd", "2i", 0.0419, 0.4908, 0.6414], ["Cd", "2i", 0.5019, 0.3061, 0.1025], ["C", "2i", 0.0533, 0.1813, 0.7796], ["C", "2i", 0.1097, 0.9475, 0.3079], ["C", "2i", 0.275, 0.4693, 0.2423], ["C", "2i", 0.2895, 0.9046, 0.3347], ["C", "2i", 0.4238, 0.7013, 0.4092], ["C", "2i", 0.4441, 0.6181, 0.3099], ["O", "2i", 0.265, 0.7578, 0.3864], ["N", "2i", 0.01, 0.7132, 0.8315], ["N", "2i", 0.0975, 0.4264, 0.2442], ["N", "2i", 0.0982, 0.248, 0.122], ["N", "2i", 0.1182, 0.1633, 0.8822], ["N", "2i", 0.1583, 0.3344, 0.7669], ["N", "2i", 0.2663, 0.3072, 0.932], ["N", "2i", 0.2776, 0.3584, 0.1661], ["N", "2i", 0.2898, 0.4093, 0.8633], ["N", "2i", 0.2999, 0.9924, 0.7151], ["N", "2i", 0.3131, 0.005, 0.0751], ["N", "2i", 0.3106, 0.8596, 0.7233], ["N", "2i", 0.3225, 0.7196, 0.7308], ["N", "2i", 0.3475, 0.882, 0.0516], ["N", "2i", 0.3777, 0.7586, 0.0317], ["H", "2i", 0.0699, 0.9575, 0.3797], ["H", "2i", 0.1386, 0.0729, 0.2831], ["H", "2i", 0.3211, 0.8799, 0.2614], ["H", "2i", 0.4107, 1.0137, 0.3892], ["H", "2i", 0.4012, 0.6103, 0.4638], ["H", "2i", 0.4346, 0.424, 0.6624], ["H", "2i", 0.4829, 0.7133, 0.2599], ["H", "2i", 0.4448, 0.189, 0.549], ["Cl", "2i", 0.1018, 0.3329, 0.492]], "relaxed_in": "r²SCAN+rVV10", "starting_structure": "a measured one from the Crystallography Open Database"}, "values": {"sites": {"Cd1": {"Vzz_1e21_V_per_m2": 5.67, "asymmetry": 0.71}, "Cd2": {"Vzz_1e21_V_per_m2": 5.86, "asymmetry": 0.69}, "Cd3": {"Vzz_1e21_V_per_m2": 2.67, "asymmetry": 0.64}, "C1": {"Vzz_1e21_V_per_m2": -2.13, "asymmetry": 0.81}, "C2": {"Vzz_1e21_V_per_m2": 1.29, "asymmetry": 0.83}, "C3": {"Vzz_1e21_V_per_m2": -2.1, "asymmetry": 0.84}, "C4": {"Vzz_1e21_V_per_m2": 3.9, "asymmetry": 0.26}, "C5": {"Vzz_1e21_V_per_m2": 4.18, "asymmetry": 0.31}, "C6": {"Vzz_1e21_V_per_m2": 1.34, "asymmetry": 0.41}, "O": {"Vzz_1e21_V_per_m2": -19.1, "asymmetry": 0.82, "isotope": "17O", "quadrupole_coupling_size_MHz": 11.8, "highest_NQR_line_MHz": 3.22}, "N1": {"Vzz_1e21_V_per_m2": -9.19, "asymmetry": 0.45, "isotope": "14N", "quadrupole_coupling_size_MHz": 4.54, "highest_NQR_line_MHz": 3.92}, "N2": {"Vzz_1e21_V_per_m2": -6.48, "asymmetry": 0.8, "isotope": "14N", "quadrupole_coupling_size_MHz": 3.2, "highest_NQR_line_MHz": 3.04}, "N3": {"Vzz_1e21_V_per_m2": -6.56, "asymmetry": 0.98, "isotope": "14N", "quadrupole_coupling_size_MHz": 3.24, "highest_NQR_line_MHz": 3.23}, "N4": {"Vzz_1e21_V_per_m2": -6.81, "asymmetry": 0.77, "isotope": "14N", "quadrupole_coupling_size_MHz": 3.37, "highest_NQR_line_MHz": 3.17}, "N5": {"Vzz_1e21_V_per_m2": -6.94, "asymmetry": 0.77, "isotope": "14N", "quadrupole_coupling_size_MHz": 3.43, "highest_NQR_line_MHz": 3.24}, "N6": {"Vzz_1e21_V_per_m2": -7.44, "asymmetry": 0.75, "isotope": "14N", "quadrupole_coupling_size_MHz": 3.68, "highest_NQR_line_MHz": 3.44}, "N7": {"Vzz_1e21_V_per_m2": -6.18, "asymmetry": 0.96, "isotope": "14N", "quadrupole_coupling_size_MHz": 3.05, "highest_NQR_line_MHz": 3.02}, "N8": {"Vzz_1e21_V_per_m2": -6.69, "asymmetry": 0.94, "isotope": "14N", "quadrupole_coupling_size_MHz": 3.31, "highest_NQR_line_MHz": 3.26}, "N9": {"Vzz_1e21_V_per_m2": -1.76, "asymmetry": 0.29, "isotope": "14N", "quadrupole_coupling_size_MHz": 0.868, "highest_NQR_line_MHz": 0.713}, "N10": {"Vzz_1e21_V_per_m2": 5.64, "asymmetry": 0.14, "isotope": "14N", "quadrupole_coupling_size_MHz": 2.79, "highest_NQR_line_MHz": 2.19}, "N11": {"Vzz_1e21_V_per_m2": -1.01, "asymmetry": 0.24, "isotope": "14N", "quadrupole_coupling_size_MHz": 0.501, "highest_NQR_line_MHz": 0.407}, "N12": {"Vzz_1e21_V_per_m2": 6.97, "asymmetry": 0.33, "isotope": "14N", "quadrupole_coupling_size_MHz": 3.45, "highest_NQR_line_MHz": 2.87}, "N13": {"Vzz_1e21_V_per_m2": -1.02, "asymmetry": 0.58, "isotope": "14N", "quadrupole_coupling_size_MHz": 0.503, "highest_NQR_line_MHz": 0.45}, "N14": {"Vzz_1e21_V_per_m2": 2.91, "asymmetry": 0.51, "isotope": "14N", "quadrupole_coupling_size_MHz": 1.44, "highest_NQR_line_MHz": 1.26}, "H1": {"Vzz_1e21_V_per_m2": 2.67, "asymmetry": 0.04, "isotope": "2H", "quadrupole_coupling_size_MHz": 0.185, "highest_NQR_line_MHz": 0.14}, "H2": {"Vzz_1e21_V_per_m2": 2.78, "asymmetry": 0.04, "isotope": "2H", "quadrupole_coupling_size_MHz": 0.192, "highest_NQR_line_MHz": 0.146}, "H3": {"Vzz_1e21_V_per_m2": 2.63, "asymmetry": 0.07, "isotope": "2H", "quadrupole_coupling_size_MHz": 0.182, "highest_NQR_line_MHz": 0.14}, "H4": {"Vzz_1e21_V_per_m2": 2.62, "asymmetry": 0.07, "isotope": "2H", "quadrupole_coupling_size_MHz": 0.181, "highest_NQR_line_MHz": 0.139}, "H5": {"Vzz_1e21_V_per_m2": 2.65, "asymmetry": 0.08, "isotope": "2H", "quadrupole_coupling_size_MHz": 0.183, "highest_NQR_line_MHz": 0.141}, "H6": {"Vzz_1e21_V_per_m2": 2.69, "asymmetry": 0.04, "isotope": "2H", "quadrupole_coupling_size_MHz": 0.186, "highest_NQR_line_MHz": 0.141}, "H7": {"Vzz_1e21_V_per_m2": 2.65, "asymmetry": 0.03, "isotope": "2H", "quadrupole_coupling_size_MHz": 0.183, "highest_NQR_line_MHz": 0.139}, "H8": {"Vzz_1e21_V_per_m2": 2.64, "asymmetry": 0.08, "isotope": "2H", "quadrupole_coupling_size_MHz": 0.182, "highest_NQR_line_MHz": 0.14}, "Cl": {"Vzz_1e21_V_per_m2": -7.42, "asymmetry": 0.24, "Vzz_axis": "at 89° to its shortest bond (to Cd)", "isotope": "35Cl", "quadrupole_coupling_size_MHz": 14.7, "highest_NQR_line_MHz": 7.4}}}, "ground_state": {"method": "r²SCAN+rVV10", "program": "dft", "energy_above_hull_meV_per_atom": 289, "magnetic_order": "none"}, "notes_on_the_results": {"notes": ["By Löwdin's projections, Cl's p orbital along the axis of Vzz holds 1.97 electrons, and the two across it 1.86 each on average. These counts move charge from anions to cations, so they compare only between sites with like neighbours, and to about 0.03 electron. In our tests an imbalance of under 0.2 electron followed the gradient poorly.", "Where the asymmetry is near 1, Vzz's sign and axis say little."]}, "run_times": {"this_property": ["r²SCAN+rVV10 single point with electric field gradients (65 atoms, 60 k-points): 43 s on 16 vCPUs (AMD EPYC).", "r²SCAN+rVV10 single point (65 atoms, 60 k-points): 68 s on 16 vCPUs (AMD EPYC).", "Together these used 30 vCPU-minutes."]}}